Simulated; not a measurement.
{"formula": "LiNiCl4", "space_group": "P-1", "property": "effective masses", "method": {"name": "r²SCAN+U+rVV10 without spin–orbit coupling or phonons, as the bare bands' conductivity masses, averaged over each edge's carriers at 300 K", "program": "The DFT code and BoltzTraP2 26.3.1", "known_error": "We have no test on magnets, whose masses depend strongly on the functional and the U."}, "notes": ["A carrier's mass is the harmonic mean over directions.", "The distance to the next band is the least at one k-point, among the states within 0.1 eV of the edge.", "The moments are held in their order, which a real crystal may have lost at 300 K. Another order, even of nearly the same energy, can halve or double a heavy mass.", "These masses can depend strongly on the U, and with the same U two codes differed by a quarter in one of our tests. Real carriers in such a crystal may hop as small polarons, which are left out.", "The remaining notes are on the crystal's structure and ground state.", "In our tests on five chlorides and bromides, the gap in r²SCAN with a U was up to 1.5 eV too narrow.", "r²SCAN+U+rVV10 can choose the wrong magnetic order, or give one to a crystal that really has none."], "caution": "Some of these results are doubtful; see the notes after them.", "values": {"electron_mass_mₑ": 2.7, "electron_masses_by_direction_mₑ": {"at 16° from the normal to the ac plane": 1.3, "at 6° from [10−1]": 3.2, "at 30° from [101]": 23}, "electron_mass_within_layers_mₑ": 2.5, "electron_density_of_states_mass_mₑ": 9.0, "effective_density_of_conduction_states_at_300_K_per_cm3": 6.8e+20, "distance_to_the_next_conduction_band_of_its_spin_eV": 1.6, "hole_mass_mₑ": 2.6, "hole_masses_by_direction_mₑ": {"at 27° from a": 1.5, "at 3° from [011]": 3.0, "at 13° from [1−11]": 7.0}, "hole_mass_within_layers_mₑ": 2.2, "hole_density_of_states_mass_mₑ": 3.5, "effective_density_of_valence_states_at_300_K_per_cm3": 1.7e+20, "distance_to_the_next_valence_band_of_its_spin_eV": 0.06}, "structure": {"cell": {"a": 3.497, "b": 6.041, "c": 5.877, "alpha": 102.83, "beta": 102.25, "gamma": 90.99}, "sites": [["Li", "1a", 0, 0, 0], ["Ni", "1e", 0.5, 0.5, 0], ["Cl", "2i", 0.1288, 0.3939, 0.2358], ["Cl", "2i", 0.4086, 0.1488, 0.766]], "relaxed_in": "r²SCAN+U+rVV10 (U = 2.4 eV on Ni)", "starting_structure": "a calculated one from the Alexandria database"}, "ground_state": {"method": "r²SCAN+U+rVV10", "program": "dft", "energy_above_hull_meV_per_atom": 102, "magnetic_order": "antiferromagnetic"}, "notes_on_the_results": {"notes": ["The gap of these bands, 0.49 eV, is well under HSE06's, 1.47, but HSE06 can overstate the gaps of such compounds, so either may be the nearer.", "The real crystal may be a metal, without these band edges.", "The magnetic cell is twice as large as the crystal's primitive cell. That folds the bands, so the next band can be the same one, brought from another wavevector."]}, "run_times": {"this_property": ["r²SCAN+U+rVV10 single point with band energies, 6 runs (12 atoms, 162 k-points, spin-polarised): from 23 s (bands at 128 k-points) to 84 s (bands at 320 k-points) on 16 vCPUs, summing to 4.0 min.", "BoltzTraP2, band interpolation and Boltzmann transport (12 atoms, 14 bands, 643 irreducible k-points): 16 s on 4 vCPUs (AMD EPYC).", "Together these used 64 vCPU-minutes."]}}